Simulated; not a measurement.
{"film": "organosilicate glass (SiCOH) with one methyl group to three Si", "guest": "Y", "method": "Plane-wave PAW DFT in our DFT code, at Γ, in fixed periodic cells with one added atom of the guest. Many starts were proposed by a learned potential, and r²SCAN found every structure here, with a cutoff of 330 eV, coarse grids and a held total spin. Energies are single points at those structures, with a free spin and the program's search for lower electronic states, in r²SCAN, r²SCAN+rVV10 and PBEsol at 570 eV, and in HSE06 and DD-PBE0 at 510 eV. (The cutoffs are smooth, and the program's warnings quote their upper ends, 10% higher.) Another method may prefer another site, spin or path than r²SCAN's. DD-PBE0 is PBE0 with 1/ε∞ of exact exchange, here 0.48. A full shell with a wide gap was tested for a magnetic state only in r²SCAN. There is no spin–orbit coupling, and no thermal or zero-point term. A cell's highest filled and lowest empty Kohn–Sham levels are given where they lie at the guest, shifted for its images, which can put them outside the gap.", "cells": "The film is modelled by 5 periodic cells, with no surface, which were chosen from 12 for a low energy and a wide gap. Each was built from chosen groups, with no dangling bond, by Wooten, Winer and Weaire's bond switching on our own rough springs, at a chosen 1.72 g/cm³, so its chemistry is assumed, and a deposited film has more defects. The learned potential PET-MAD-S 1.6 then relaxed each, with or without a brief anneal, and kept whichever of 60 or more local disturbances lowered it, and r²SCAN+rVV10 relaxed it to zero stress. This record uses 3 of them.", "check_against_measurements": "We found no measured energy of solution or charge level to check these against. Ten ions' bonds in silica, two silicate glasses and As₂Se₃ were a mean of 3.7% from those in X-ray absorption, and mostly too long, which missed our mark of 3%. The measured ions have compensating charges nearby, which these lack, and six are in a glass of another composition.", "known_errors": "Cells scatter by a median 0.14 eV, and in 10 trials another seed's first search moved the stablest energy by a mean of 0.15 eV (each about 6% of a typical one), and at worst by 0.65 eV. In cells four times as large, 9 energies at charge +1 moved by a mean of 0.02 eV (about 1%), 16 at +2 by 0.10 eV (2%), and 10 at higher charges by 0.25 eV (5%), and at worst by 0.53 eV. About a tenth of charged sites have a potential that is centred away from the guest, and can be further off. VASP's r²SCAN, at the same structures, differed from 21 energies of solution by a mean of 0.04 eV (1.5%). A search twice as hard found a site over 0.1 eV lower for 16 of 81 charges, and ended that much higher for 3. Real films have rarer and deeper sites, and other defects, than a few small cells do, and their density may differ.", "film_alone": {"atoms_in_a_cell": {"Si": 30, "C": 10, "O": 55, "H": 30}, "density_g_per_cm3": 1.79, "r²SCAN_permittivity_at_Γ_as_a_median_of_three_cells": {"static": 3.27, "optical": 2.07}, "gap_at_Γ_eV": {"r²SCAN": 6.36, "r²SCAN+rVV10": 6.22, "PBEsol": 5.68, "HSE06": 7.25, "DD-PBE0": 10.12}}, "definitions": "An energy of solution is that of moving one atom from its own crystal (hcp Y, relaxed in each semilocal method on a dense mesh), or from the vacuum, to the lowest site found in a cell. Any electrons go to or from the middle of that method's gap. A real contact sets another Fermi level, and each eV higher adds the charge × 1 eV, so a negative energy needn't mean that the metal dissolves. A charge is the whole cell's, and needn't be the guest's oxidation state. Its images are corrected by Kumagai and Oba's scheme. Charges from 0 to +2 were tried. A learned potential relaxed over 100 starts in a cell, in its voids and its bonds, and at each charge r²SCAN relaxed the lowest few and some others. The guest replaces no atom, so a slow reaction with the film could end lower. A charge has values only if r²SCAN leaves no loose electron, hole or spin in the film in at least half of the cells, though the film's own bonds may take up or give a pair of electrons. A level under 0 or over the gap lies in a band. Two of the film's atoms count as bonded up to 0.33 Å over their covalent radii's sum, unless both are Si, Ge, B or P and they share two or more N, O or C neighbours. A bond is listed as broken or made only if their distance also changes by over 0.5 Å, and a metal's contacts with metals, Si or Ge aren't listed.", "stablest_charge_at_mid-gap": {"r²SCAN": "+1", "r²SCAN+rVV10": "+1", "PBEsol": "+1", "HSE06": "+1", "DD-PBE0": "+1"}, "references'_moments_μB": {"the_free_atom": 1.0, "an_atom_of_its_crystal": {"r²SCAN": 0.7, "r²SCAN+rVV10": 0.6, "PBEsol": 0.0}}, "mean_charge_levels_over_the_valence_edge_eV": {"r²SCAN": {"+2/+1": 1.78, "+1/0": 4.6}, "r²SCAN+rVV10": {"+2/+1": 1.81, "+1/0": 4.59}, "PBEsol": {"+2/+1": 1.28, "+1/0": 4.37}, "HSE06": {"+2/+1": 2.38, "+1/0": 5.35}, "DD-PBE0": {"+2/+1": 4.25, "+1/0": 7.14}}, "methods_agree_on": {"the_stablest_charge": true, "the_sign_from_its_crystal": true, "the_sign_from_the_free_atom": true}, "by_charge": {"0": {"mean_from_its_crystal_eV": {"r²SCAN": 0.5, "r²SCAN+rVV10": 0.4, "PBEsol": 0.68}, "mean_from_the_free_atom_eV": {"r²SCAN": -3.61, "r²SCAN+rVV10": -3.93, "PBEsol": -3.93, "HSE06": -3.32, "DD-PBE0": -3.15}, "r²SCAN_lowest_sites": {"cell 1": {"from_its_crystal_eV": 0.38, "the_same_in_VASP_6.6.1_eV": 0.36, "film's_bonds_changed": {"broken": {"Si–O": 2}}, "neighbours_Å": "O 2.05, O 2.07, O 2.43, O 2.51, Si 2.83", "guest's_Bader_charge_e": 2.11, "cell's_moment_μB": 1.0, "guest's_Hirshfeld_moment_μB": 0.17, "highest_filled_level": {"over_the_film's_valence_edge_eV": 4.11, "share_on_the_guest": 0.13}, "lowest_empty_level": {"over_the_film's_valence_edge_eV": 5.69, "share_on_the_guest": 0.23}, "atoms_within_3.6_Å_of_the_guest_xyz": "O 1.52 1.00 -0.95; O -1.30 1.57 0.38; O 1.68 -0.93 1.49; O 1.47 -1.90 -0.74; Si -1.31 -1.45 -2.04; Si 2.32 -2.15 0.60; Si -1.71 2.82 -0.51; Si 2.31 0.05 2.67; Si 2.31 1.64 -2.16; O 0.99 0.58 3.39"}, "cell 2": {"from_its_crystal_eV": 0.48, "film's_bonds_changed": {"broken": {"Si–O": 2}}, "neighbours_Å": "O 2.07, O 2.16, O 2.27, O 2.31, O 2.49, O 2.72, O 3.08", "guest's_Bader_charge_e": 2.29, "cell's_moment_μB": 1.0, "guest's_Hirshfeld_moment_μB": 0.02, "highest_filled_level": {"over_the_film's_valence_edge_eV": 4.7, "share_on_the_guest": 0.0}, "atoms_within_3.6_Å_of_the_guest_xyz": "O -1.24 -0.60 1.55; O 0.56 1.92 -0.82; O 0.16 -1.55 -1.65; O -1.73 0.03 -1.53; O 2.03 1.04 1.00; O 1.72 -1.32 1.64; Si 1.89 2.31 -0.06; O -2.52 1.76 0.19; Si -1.37 -1.34 -2.64; Si -2.92 1.09 -1.24; Si 2.90 -0.16 1.68; O 2.71 -1.44 -1.38; Si 1.50 -2.49 -1.74"}, "cell 3": {"film's_bonds_changed": {"broken": {"Si–O": 2}}, "guest's_Bader_charge_e": 2.26, "cell's_moment_μB": 1.0, "guest's_Hirshfeld_moment_μB": 0.02, "highest_filled_level": {"over_the_film's_valence_edge_eV": 4.65, "share_on_the_guest": 0.0}}}}, "+2": {"mean_from_its_crystal_eV": {"r²SCAN": 0.48, "r²SCAN+rVV10": 0.23, "PBEsol": 0.71}, "mean_from_the_free_atom_eV": {"r²SCAN": -3.63, "r²SCAN+rVV10": -4.11, "PBEsol": -3.9, "HSE06": -3.81, "DD-PBE0": -4.42}, "r²SCAN_lowest_sites": {"cell 1": {"from_its_crystal_eV": 0.23, "the_same_in_VASP_6.6.1_eV": 0.29, "charge_correction_in_that_eV": 1.84, "film's_bonds_changed": {"broken": {"Si–O": 1}}, "neighbours_Å": "O 2.02, O 2.40, O 2.50, O 2.55, O 2.57, O 2.60, O 2.62", "guest's_Bader_charge_e": 2.25, "cell's_moment_μB": 1.0, "guest's_Hirshfeld_moment_μB": 0.18, "highest_filled_level": {"over_the_film's_valence_edge_eV": -0.19, "share_on_the_guest": 0.11}, "lowest_empty_level": {"over_the_film's_valence_edge_eV": 2.18, "share_on_the_guest": 0.17}, "atoms_within_3.6_Å_of_the_guest_xyz": "O 1.40 1.31 0.65; O -1.01 1.81 -1.22; O 0.17 0.13 -2.49; O -1.39 1.76 1.20; O -2.07 -1.28 -0.81; O 1.87 -1.74 -0.44; O -1.72 -1.10 1.64; Si 1.90 -2.07 1.20; Si -1.76 2.71 -0.09; Si -0.40 1.70 -2.75; O -0.48 0.50 3.24; Si -2.95 -1.43 0.59; Si -0.80 2.03 2.74; Si 1.81 2.63 1.53"}, "cell 2": {"from_its_crystal_eV": 0.52, "charge_correction_in_that_eV": 1.93, "film's_bonds_changed": {"broken": {"Si–O": 1}}, "neighbours_Å": "O 2.01, O 2.40, O 2.44, O 2.44, O 2.50, O 2.61, O 2.71", "guest's_Bader_charge_e": 2.32, "cell's_moment_μB": 1.0, "guest's_Hirshfeld_moment_μB": 0.01, "highest_filled_level": {"over_the_film's_valence_edge_eV": -0.18, "share_on_the_guest": 0.0}, "lowest_empty_level": {"over_the_film's_valence_edge_eV": 2.65, "share_on_the_guest": 0.01}, "atoms_within_3.6_Å_of_the_guest_xyz": "O 0.95 -0.45 1.72; O 1.82 -0.81 -1.33; O -0.92 1.78 1.38; O -2.25 0.88 -0.40; O -1.34 -2.00 0.69; O -1.07 -1.61 -1.75; O 1.15 1.50 -1.94; Si 1.64 0.11 -2.70; Si -2.55 1.72 1.02; Si -2.19 -2.30 -0.71; Si 0.70 -0.96 3.23; O 1.48 2.68 1.73"}, "cell 3": {"charge_correction_in_that_eV": 1.94, "film's_bonds_changed": "none", "neighbours_Å": "O 2.39, O 2.41, O 2.43, O 2.43, O 2.49", "guest's_Bader_charge_e": 1.76, "cell's_moment_μB": 1.0, "guest's_Hirshfeld_moment_μB": 0.7, "highest_filled_level": {"over_the_film's_valence_edge_eV": 1.92, "share_on_the_guest": 0.62}, "lowest_empty_level": {"over_the_film's_valence_edge_eV": 3.41, "share_on_the_guest": 0.69}, "atoms_within_3.6_Å_of_the_guest_xyz": "O 0.03 -2.39 -0.15; O 0.67 -1.29 1.93; O -0.96 2.15 0.60; O -0.43 -1.05 -2.16; O 1.26 2.08 -0.53; Si 0.85 -2.82 1.24; Si -0.11 -2.66 -1.79; Si 0.28 3.19 0.26; O -0.36 0.66 3.20; O -0.08 1.38 -2.99; H -3.31 -0.12 0.25; H -3.06 1.01 -1.10; H 2.98 -0.42 -1.81; Si 0.00 -0.90 3.40; Si -2.61 2.13 1.02; H 3.52 -0.02 -0.16; C -3.43 0.91 -0.08; Si -0.40 -0.11 -3.54"}}}}, "doubts": ["The cells are too small for a higher charge, which may be stabler."], "run_times": ["relaxations with a learned potential, and not DFT, 18 runs (126 atoms): 7 to 32 s each on one shared H100.", "relaxations at each charge, in r²SCAN at the searches' cutoff, in our DFT code, 3 runs (126 atoms): 1,535 to 2,048 s each on 16 vCPUs (AMD EPYC 9755).", "single points in r²SCAN, then r²SCAN+rVV10, then PBEsol, with the search for lower states, in our DFT code, 12 runs (125 to 126 atoms): 50 to 246 s each on 8 vCPUs (AMD EPYC, AMD EPYC 9755, Intel Xeon, Intel Xeon 6975P-C).", "single points in HSE06, then DD-PBE0, with the search for lower states, in our DFT code, 3 runs (125 atoms): 14 to 23 s each on one H200.", "single points in HSE06, then DD-PBE0, with the search for lower states, in our DFT code, 9 runs (126 atoms): 23 to 36 s each on one H100.", "relaxations of the film with the guest taken out, in r²SCAN at the searches' cutoff, in our DFT code, 3 runs (125 atoms): 399 to 451 s each on 4 vCPUs (AMD EPYC, AMD EPYC 9755).", "relaxations at each charge, in r²SCAN at the searches' cutoff, in our DFT code (126 atoms): 291 s on 4 vCPUs (AMD EPYC).", "the free atom in r²SCAN, in our DFT code (1 atoms): 145 s on 8 vCPUs (AMD EPYC).", "the free atom in r²SCAN+rVV10, in our DFT code (1 atoms): 207 s on 8 vCPUs (AMD EPYC).", "the free atom in PBEsol, in our DFT code (1 atoms): 84 s on 8 vCPUs (AMD EPYC).", "the free atom in HSE06, in our DFT code (1 atoms): 171 s on 8 vCPUs (AMD EPYC).", "the free atom in DD-PBE0, in our DFT code (1 atoms): 486 s on 8 vCPUs (AMD EPYC).", "the guest's own crystal, relaxed in r²SCAN, in our DFT code (2 atoms): 64 s on 8 vCPUs (AMD EPYC).", "the guest's own crystal, relaxed in r²SCAN+rVV10, in our DFT code (2 atoms): 63 s on 8 vCPUs (AMD EPYC).", "the guest's own crystal, relaxed in PBEsol, in our DFT code (2 atoms): 26 s on 8 vCPUs (AMD EPYC)."]}